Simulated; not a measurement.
{"formula": "FrPbSn", "space_group": "P4/nmm", "property": "optical response and colour of a metal", "method": {"name": "r²SCAN", "program": "dft", "known_error": "In our tests on 21 metals, its reflectance near 633 nm missed the measured one by 4 percentage points in the median, but by 19 to 28 in copper, TiN and AuAl₂, and in an earlier test by 38 in VN."}, "notes": ["The spectrum is that of independent particles, without local fields or spin–orbit coupling. The free electrons' damping isn't calculated, but taken as 0.1 eV. The transitions between bands are smeared by 0.1 eV, and their lifetimes, which would smooth peaks and dips, are left out.", "A reflectance is a flat surface's at normal incidence, and the colour is that of its mirror reflection in daylight. They and ε are means over polarisations. The film is free-standing and has that mean ε, and the sunlight is AM1.5G. The sphere is far smaller than the wavelength, and a value for a range is a mean over photon energy. The dip is the lowest clear local minimum from 390 to 750 nm, and its place is only rough.", "The lowest plasmon is taken as the first energy at which ε₁ rises through zero with an ε₂ under 2, or under 5 if that zero is sharp. The strongest peak of energy loss can lie far higher.", "The remaining notes are on the crystal's structure and ground state.", "Nearly all the compounds of Fr from which the hull is built are copies of like elements' compounds, so a missing competing phase is likelier than usual."], "structure": {"origin_choice": 2, "cell": {"a": 5.346, "c": 9.115}, "sites": [["Fr", "2c", 0.25, 0.25, 0.3394], ["Pb", "2a", 0.75, 0.25, 0], ["Sn", "2c", 0.25, 0.25, 0.8169]], "relaxed_in": "r²SCAN", "starting_structure": "a guess, made by putting other elements into another crystal's structure, with its cell estimated from like compounds, by learned potentials and a fit to DFT's volumes"}, "values": {"unscreened_plasma_energy_of_free_electrons_eV": 3.6, "least_unscreened_plasma_energy_over_polarisations_eV": 0.41, "polarisation_of_plasmon_and_onset": "across c", "lowest_plasmon_eV": 7.89, "interband_onset_eV": null, "reflectance_percent": {"450 nm": 43, "550 nm": 38, "633 nm": 32, "650 nm": 33}, "permittivity_at_633_nm": {"ε1": 5.5, "ε2": 6.7}, "dip_in_reflectance": {"wavelength_nm": 620, "reflectance_percent": 31}, "interband_ε2": {"0.5 eV": 22, "0.75 eV": 15, "1 eV": 8.1, "1.25 eV": 7.9, "1.5 eV": 8.1, "2 eV": 6.5, "3 eV": 17, "5 eV": 3.4}, "colour_CIELAB": {"L*": 67, "a*": -4, "b*": -7, "C*": 8}, "sunlight_absorbed_by_an_opaque_piece_percent": 55, "daylight_through_a_10_nm_film_percent": 42, "width_of_hyperbolic_range_eV": 0.77, "absorption_of_a_small_sphere_in_water_um2_per_um3": {"400 to 700 nm": 13, "700 to 1350 nm": 9.4}, "mean_interband_ε2_from_800_to_2500_nm": 12}, "ground_state": {"method": "r²SCAN", "program": "dft", "energy_above_hull_meV_per_atom": 31, "magnetic_order": "none"}, "notes_on_the_results": {"notes": ["The free electrons' plasma energy is 3.60 eV (4.4 across c and 0.4 along c). The plasmon is given for light polarised across c, where the crystal conducts best. That polarisation's ε₁ first rises through zero at 1.73 eV, but with an ε₂ of 8.8 that is too damped to count as a plasmon. The lowest zero that is sharp, or has little loss, is the plasmon at 7.89 eV. By axis, the lowest plasmons are: 7.89 eV (a zero at 1.73 eV is too damped) across c and 7.97 eV along c.", "Up to 8 eV, the mean ε₂ of the transitions between bands has local peaks of 23 at 0.6 eV and 17 at 2.9 eV. For light polarised across c, the ε₂ of the transitions between bands is already over 1 at 0.3 eV, the lowest energy that is looked at, so no onset is given. A clear window, in which it stays under 1 just above the plasmon, is looked for only where the plasmon lies under 5 eV.", "Between 0.5 and 5 eV, a small sphere of it in water absorbs with its most prominent peak at 1.80 eV, where its cross-section for each volume is 14 μm² per μm³ and ε is 0.61 + 8.3i for the polarisation that absorbs most. By 5 eV that cross-section has risen further, to 169. The sphere's plasmon needs ε₁ near −3.5 and a small ε₂.", "From 0.3 eV, the lowest energy that is looked at, to 1.07 eV the crystal is hyperbolic: ε₁ is negative for one polarisation and positive for another, and in both larger in size than ε₂. The loss matters least at 0.30 eV, where ε is −154 + 79i across c and 13 + 1.7i along c. Its upper end is set by the negative ε₁, and just beyond it ε is −10 + 10i across c.", "The remaining notes are on the crystal's structure and ground state.", "Spin–orbit coupling takes the ground state's density of states at the Fermi level from 0.23 to 0.29 per eV per atom."]}, "run_times": {"this_property": ["r²SCAN single point with independent-particle optics (6 atoms, 216 k-points, 68 empty bands, k·p interpolation between the k-points): 21 min on 4 vCPUs (Intel Xeon)."]}}